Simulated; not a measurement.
{"formula": "RhPd3Zn4", "space_group": "Pmmm", "property": "plasma frequency and Fermi velocity", "method": {"name": "r²SCAN", "program": "The DFT code and BoltzTraP2 26.3.1", "known_error": "In our tests on 28 metals, its plasma frequencies missed the measured ones by 13% in the median and were mostly too high, most of all in the magnets Fe and FeSn, at 1.7 and 2.6 times the measured."}, "notes": ["BoltzTraP2 interpolated the bands from 792 irreducible k-points. The sums over the Fermi surface are at 300 K, without spin–orbit coupling. The plasma frequency is Drude's, unscreened. All electrons are taken to have one mean free path λ, which isn't calculated. Correlations that make electrons heavier are left out."], "structure": {"cell": {"a": 3.08, "b": 4.219, "c": 8.443}, "sites": [["Rh", "1a", 0, 0, 0], ["Pd", "1c", 0, 0, 0.5], ["Pd", "2r", 0, 0.5, 0.2523], ["Zn", "1f", 0.5, 0.5, 0], ["Zn", "1h", 0.5, 0.5, 0.5], ["Zn", "2s", 0.5, 0, 0.2446]], "relaxed_in": "r²SCAN", "starting_structure": "a calculated one from the Alexandria database"}, "values": {"plasma_frequency_eV": 5.36, "rms_fermi_velocity_1e5_m_per_s": 9.23, "resistivity_times_mean_free_path_1e-16_ohm_m2": 16.9, "lowest_plasma_frequency_eV": 5.16, "highest_plasma_frequency_eV": 5.71, "resistivity_times_mean_free_path_along_best_axis_1e-16_ohm_m2": 14.1, "resistivity_times_mean_free_path_along_worst_axis_1e-16_ohm_m2": 19.1}, "ground_state": {"method": "r²SCAN", "program": "dft", "energy_above_hull_meV_per_atom": 0, "magnetic_order": "none"}, "notes_on_the_results": {"notes": ["The plasma frequency is 5.71 eV along a, 5.19 along c and 5.16 along b, with a root mean square of 5.36. On their own k-mesh, these sums have 0.18 states per eV and atom at the Fermi level.", "The resistivity times λ is 14.1 × 10⁻¹⁶ Ω m² along a, 18.4 along b and 19.1 along c, with a harmonic mean of 16.9."]}, "run_times": {"this_property": ["r²SCAN single point with band energies (8 atoms, 420 k-points, bands at 130 k-points): 19 s on 4 vCPUs (AMD EPYC).", "r²SCAN single point with band energies, 4 runs (8 atoms, 420 k-points): from 10 s (bands at 322 k-points) to 14 s (bands at 792 k-points) on 16 vCPUs (AMD EPYC), summing to 50 s.", "BoltzTraP2, band interpolation and Boltzmann transport, 3 runs (8 atoms): from 11 s (6 bands, 322 irreducible k-points) to 14 s (7 bands, 792 irreducible k-points) on 4 vCPUs (AMD EPYC), summing to 39 s.", "Together these used 17 vCPU-minutes."]}}